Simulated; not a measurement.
{"formula": "CsIO3", "space_group": "Pmn2_1", "property": "effective masses", "method": {"name": "r²SCAN without spin–orbit coupling or phonons, as the bare bands' conductivity masses, averaged over each edge's carriers at 300 K", "program": "The DFT code and BoltzTraP2 26.3.1", "known_error": "In our tests against HSE06 with spin–orbit coupling, r²SCAN's mean masses were 8% off for the electrons of 12 semiconductors and 13% off for the holes of nine, which were mostly too light."}, "notes": ["A carrier's mass is the harmonic mean over directions.", "The distance to the next band is the least at one k-point, among the states within 0.1 eV of the edge.", "Spin–orbit coupling on its heavy atoms can change the masses markedly.", "Coordinates of k are in the reciprocal axes of the conventional cell.", "The remaining notes are on the crystal's structure and ground state.", "The gap in r²SCAN is typically 20 to 30% too narrow, by our tests."], "structure": {"cell": {"a": 6.644, "b": 4.676, "c": 6.636}, "sites": [["Cs", "2a", 0, 0.0041, 0], ["I", "2a", 0, 0.522, 0.4829], ["O", "2a", 0, 0.9066, 0.5185], ["O", "4b", 0.2095, 0.4865, 0.3095]], "relaxed_in": "r²SCAN", "starting_structure": "a calculated one from the Materials Project"}, "values": {"electron_mass_mₑ": 0.67, "electron_masses_by_direction_mₑ": {"along c": 0.5, "along a": 0.59, "along b": 1.3}, "electron_density_of_states_mass_mₑ": 0.7, "effective_density_of_conduction_states_at_300_K_per_cm3": 1.5e+19, "conduction_bottom_at": "zone-boundary point k = (0, 0.5, 0)", "distance_to_the_next_conduction_band_eV": 0.31, "hole_mass_mₑ": 1.1, "hole_masses_by_direction_mₑ": {"along c": 0.76, "along a": 1.2, "along b": 1.5}, "hole_density_of_states_mass_mₑ": 1.0, "effective_density_of_valence_states_at_300_K_per_cm3": 2.7e+19, "valence_top_at": "zone-boundary point k = (0, 0.5, 0)", "distance_to_the_next_valence_band_eV": 0.51}, "ground_state": {"method": "r²SCAN", "program": "dft", "energy_above_hull_meV_per_atom": 0, "magnetic_order": "none"}, "run_times": {"this_property": ["r²SCAN single point with band energies, 2 runs (10 atoms, 48 k-points): 16 s (bands at 27 k-points) and 22 s (bands at 54 k-points) on 4 vCPUs (AMD EPYC).", "r²SCAN single point with band energies, 4 runs (10 atoms, 48 k-points): from 13 s (bands at 201 k-points) to 16 s (bands at 320 k-points) on 16 vCPUs (AMD EPYC), summing to 57 s.", "BoltzTraP2, band interpolation and Boltzmann transport (10 atoms, 5 bands, 456 irreducible k-points): 14 s on 4 vCPUs (Intel Xeon).", "Together these used 19 vCPU-minutes."]}}